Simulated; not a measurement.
{"formula": "SnS", "space_group": "Pnma", "property": "relaxed structure and ground state", "method": {"name": "LAK", "program": "VASP 6.6.1", "in_general": "The crystal is relaxed with density functional theory in VASP, a plane-wave PAW code, using LAK, a meta-GGA functional, with spin. DFT starts from a learned potential's guess (PET-MAD or PET-OMat) where that lies near the starting structure, and from the starting structure too where the guess goes far. A few collinear magnetic orders are tried wherever a moment survives, and the relaxation keeps the starting symmetry unless such an order lowers it. All this is at 0 K, for perfectly ordered crystals, without zero-point energy, spin–orbit coupling, a Hubbard U or long-range dispersion forces. VASP gives the energies, forces and stresses, and our own optimiser moves the atoms and the cell, with the stress corrected for the finite cutoff."}, "structure": {"cell": {"a": 11.955, "b": 3.992, "c": 4.813}, "sites": [["Sn", "4c", 0.1272, 0.25, 0.1557], ["S", "4c", 0.3415, 0.25, 0.0126]], "relaxed_in": "LAK", "starting_structure": "a measured one from the Crystallography Open Database", "before_relaxation": {"space_group": "Pnma", "cell": {"a": 11.2, "b": 3.987, "c": 4.334}, "sites": [["Sn", "4c", 0.1194, 0.25, 0.1198], ["S", "4c", 0.3508, 0.25, 0.0207]]}}, "values": {"volume_Å3_per_atom": 28.71, "density_g_per_cm3": 4.36, "formation_energy_eV_per_atom": -0.497, "band_gap_eV": 1.8, "least_direct_gap_eV": 2.02, "magnetic_order": "none"}, "measured": ["Measured at an unlisted temperature: a = 11.200 Å, b = 3.987 Å and c = 4.334 Å (Zeitschrift für Kristallographie 148, 295, 1978; COD 8104281). The relaxed volume is 18.7% larger. In the measured cell, the relaxed fractional coordinates put every atom within 0.18 Å of its measured place."], "notes_on_the_results": {"notes": ["Relaxed SnS: space group Pnma, 8 atoms in the primitive cell, 28.71 Å³ per atom, 4.36 g/cm³", "Neighbours: Sn has 3 S (1 at 2.65 and 2 at 2.66 Å) [SnS₃ trigonal pyramid]. S has 3 Sn (1 at 2.65 and 2 at 2.66 Å). The shortest Sn–Sn distance is 3.93 Å.", "The strongest bonds, judged by their lengths, form layers, and the shortest contact between those is Sn–S at 3.77 Å.", "Formation energy: −0.497 eV per atom, from grey Sn (space group Fd-3m) and orthorhombic S₈ (space group Fddd).", "Magnetism: no moments survive from a start with parallel spins.", "Band gap (LAK): 1.80 eV, indirect, from Γ to a point near k = (0, 0.38, 0). The least direct gap is 2.02 eV, at Γ. Here k is in the reciprocal axes of the conventional cell."]}, "run_times": {"this_calculation": ["VASP, LAK single point (8 atoms, 24 k-points, spin-polarised, light settings): 2.5 min on 4 vCPUs (AMD EPYC).", "The learned potential PET-OMat, finite-difference Hessian to precondition DFT's relaxation, 3 runs (8 atoms): 9 to 15 s each on 4 vCPUs, summing to 34 s.", "VASP, LAK relaxation, 2 runs (8 atoms, 24 k-points): 6.9 min (5 steps) and 16 min (11 steps) on 4 vCPUs (AMD EPYC).", "VASP, LAK relaxation (8 atoms, 100 k-points, 4 steps): 5.0 min on 16 vCPUs (AMD EPYC).", "VASP, LAK single point with band energies (8 atoms, 40 k-points, bands at 111 k-points): 14 min on 4 vCPUs (AMD EPYC).", "Together these used 4.0 vCPU-hours."]}}